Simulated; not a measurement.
{"formula": "SrGaTaO5", "space_group": "C2/c", "property": "point defect", "of": {"defect": "Fe on Ta's site"}, "method": {"name": "r²SCAN supercell at one k-point, searched from several starting structures in PBEsol, relaxed in VASP, given its energies by single points in our DFT code, corrected for its size, and set against HSE06's band edges", "program": "VASP 6.6.1 for the supercells' structures, with our DFT code for their energies, our DFT code for the band edges and the permittivity, and pydefect 0.10.1 for the correction", "known_error": "Twenty-nine levels of Ti to Cu, nearly all in tetrahedral semiconductors, were 0.2 eV from measured ones on average, but both in gaps of over 3.5 eV were 0.8 too high; formation energies were 0.5 eV off for Schottky and Frenkel pairs, nearly all in halides, and a like calculation of neutral oxygen vacancies was 0.8 eV off. All those tests but the oxygen vacancies' had VASP's energies for the supercells, and not our DFT code's. The cells weren't relaxed again in our DFT code, which would usually change the energies only slightly. A capture's relaxation and emission peak are more sensitive to that."}, "notes": ["Charges from +1 to −3 were calculated, in a supercell of 80 atoms whose images lie 10.5 Å apart. There, at one mean-value k-point, away from Γ, VASP relaxed 24 defect structures with PBEsol, and then, with r²SCAN, the best at each charge that the defect held. A relaxation stops, often at its first step in the second functional, once it is predicted to gain under 4 meV more in the first or 8 meV in the second, and that gain is counted. One that runs out of steps may have up to 50 meV left. The size correction (after Kumagai and Oba) uses a static permittivity of 13 to 38 by axis.", "The remaining notes are on the crystal's structure and ground state.", "In a wide-gap oxide of Ti, V, Nb, Ta, Mo or W, the gap in r²SCAN is typically 0 to 15% below the measured edge of absorption, by our tests."], "values": {"host_band_gap_eV": 5.22, "stable_charges": [1, 0, -1, -2, -3], "transition_levels": [{"charges": "+1/0", "above_valence_band_eV": 0.94, "below_conduction_band_eV": 4.28}, {"charges": "0/-1", "above_valence_band_eV": 2.23, "below_conduction_band_eV": 3.0}, {"charges": "-1/-2", "above_valence_band_eV": 2.53, "below_conduction_band_eV": 2.69}, {"charges": "-2/-3", "above_valence_band_eV": 4.93, "below_conduction_band_eV": 0.29}], "formation_energy_with_fermi_level_at_valence_band_top_eV": {"+1": 0.89, "0": 1.83, "-1": 4.05, "-2": 6.58, "-3": 11.52}, "formation_energy_with_fermi_level_in_mid_gap_eV": 1.36, "growth_for_these_energies": {"favours_the_defect": "most", "chemical_potentials_from_elements_at_0_K_eV": {"Fe": -2.57, "Ta": -8.68}, "in_equilibrium_with": ["O₂ gas at 1000 K and 1 bar", "solid Ga₂O₃ from the Materials Project", "solid Fe₂O₃ from the Materials Project", "solid Sr₂GaTaO₆ from the Materials Project"]}, "unpaired_electrons": {"+1": 4, "0": 3, "-1": null, "-2": 5, "-3": 4}, "capture_of_a_carrier": {"charge_before": -1, "captures": "electron", "zero_phonon_line_eV": 2.69, "relaxation_energy_eV": 1.11, "mean_phonon_energy_meV": 83, "huang_rhys_factor": 13.3, "classical_barrier_to_nonradiative_capture_eV": 0.56, "emission_peak_if_radiative_eV": 1.58, "emission_width_at_300_K_eV": 0.75}}, "structure": {"cell": {"a": 6.912, "b": 9.239, "c": 7.482, "beta": 113.98}, "sites": [["Sr", "4e", 0, 0.3301, 0.25], ["Ga", "4e", 0, 0.6864, 0.25], ["Ta", "4a", 0, 0, 0], ["O", "4e", 0, 0.062, 0.25], ["O", "8f", 0.0961, 0.2008, 0.5999], ["O", "8f", 0.2003, 0.4402, 0.9129]], "relaxed_in": "r²SCAN", "starting_structure": "a calculated one from the Alexandria database"}, "ground_state": {"method": "r²SCAN", "program": "our DFT code", "energy_above_hull_meV_per_atom": 0, "magnetic_order": "none"}, "notes_on_the_results": {"notes": ["Aligned by the mean electrostatic potential, HSE06's valence-band top lies 0.74 eV below r²SCAN's, and its conduction-band bottom 0.34 eV above r²SCAN's, whose gap is 4.14 eV with the supercell's settings. These values leave out spin–orbit coupling, which narrows the ground state's gap by 0.05 eV. Unless it is said below, a deep level stays put while those edges move, so its depth changes by that edge's shift.", "The formation energies and levels are from single points in our DFT code with r²SCAN, at the same k-point, on the structures that VASP relaxed: the perfect cell's and the defect's at charges of +1, 0, −1, −2 and −3. The elements' energies are our DFT code's too, as the chemical potentials are. The structures, the spins, the orbitals that decide which states count and the relaxation that follows a capture are VASP's. So are r²SCAN's own gap and band edges above, and the energy by which the perfect crystal traps a carrier, which therefore compares only roughly with the energies here.", "At a charge of −3, with four unpaired electrons and 92% of the atoms' spin on one Fe, it has 6 O at 1.99 to 2.21 Å, where Ta had 6 O at 1.96 to 2.01 Å. At a charge of −2, with five unpaired electrons and 86% of the atoms' spin on one Fe, it has 6 O at 1.97 to 2.07 Å, where Ta had 6 O at 1.96 to 2.01 Å. At a charge of −1, with four unpaired electrons and 87% of the atoms' spin on one Fe, it has 6 O at 1.86 to 2.10 Å, where Ta had 6 O at 1.96 to 2.01 Å. At a charge of 0, with three unpaired electrons and 87% of the atoms' spin on one Fe, it has 6 O at 1.83 to 1.92 Å, where Ta had 6 O at 1.96 to 2.01 Å. At a charge of +1, with four unpaired electrons and 65% of the atoms' spin on one Fe, it has 6 O at 1.81 to 1.91 Å, where Ta had 6 O at 1.96 to 2.01 Å.", "At a charge of −1 the defect can capture an electron from the conduction-band bottom, which frees 2.69 eV. The atoms then move, by 2.8 amu^½ Å in mass-weighted distance, and give 1.11 eV to phonons, so the emission peaks at 1.58 eV. Of that relaxation, 0.37 eV is the correction for the cell's size, mostly for the ions' polarisation beyond it. The motion and its forces are only those within the cell. By the forces that set off that motion, the phonons' mean energy is 83 meV, and so the Huang–Rhys factor is 13. That makes the band 0.72 eV wide at half its height in the cold, and 0.75 eV at 300 K. The two states' parabolas cross 0.56 eV up, which is the classical barrier to capture without light. Any error in HSE06's gap passes into these energies. Stiff modes rule the phonons' mean energy, so the Huang–Rhys factor is a lower bound. This isn't the light of a transition within Fe's own d or f shells, which wasn't calculated. In our tests in GaN, this method's emission peaks were 0.15 to 0.9 eV too low.", "Where Fe has a partly filled d or f shell, its levels are less sure, since r²SCAN misplaces such a shell. The spin isn't settled, since with two unpaired electrons the charge of −1 lies only about 0.11 eV higher than with four. That near the conduction-band bottom, and at so high a charge, (−2/−3) may not lie in the gap at all, given the error of the correction for the cell's size.", "O₂ is taken as no richer than at 1000 K and 1 bar, and all else is at 0 K. With the Fermi level less than 1.93 eV below the conduction-band bottom its energy is below zero, so it would form until it had pushed the Fermi level back.", "The level (−2/−3) lies inside r²SCAN's own conduction band, and would leave the gap if it moved with that edge to HSE06's. By this method, the last hole at a charge of +1 is bound hardly more deeply, if at all, than one that traps itself in the perfect crystal, which gains 0.84 eV with its self-interaction avoided. So it may belong or pass to the host, and that charge may not be stable. Only the nearest neighbours are listed, so longer bonds may be left out. In such a compound of Ta, HSE06's gap may be too wide as well as too narrow, and the levels' depths err with it. The edges' error also passes into the formation energies of charged states, and of those with a shallow or localised carrier."]}, "run_times": {"this_property": ["Our DFT code, r²SCAN single point (16 atoms, 45 k-points): 3 s on 4 vCPUs (AMD EPYC 9R05).", "Our DFT code, HSE06 single point with band energies (16 atoms, 24 k-points, bands at 1 k-point): 41 s on 16 vCPUs (AMD EPYC).", "Our DFT code, r²SCAN single point with band energies (16 atoms, 100 k-points, bands at 4 k-points): 12 s on 4 vCPUs (Intel Xeon 6975P-C).", "Our DFT code, r²SCAN DFPT Γ-point phonons, permittivity and Born charges with their ground state (16 atoms, 45 k-points, further k-points of its own for the field's response): 27 s on 16 vCPUs (AMD EPYC).", "pydefect, finite-size charge corrections, 27 runs: 2 to 4 s each on 4 vCPUs, summing to 66 s.", "Our DFT code, r²SCAN single point, 6 runs (80 atoms, 1 k-point): from 31 s to 2.5 min (spin-polarised, charged cell) on 4 vCPUs (Intel Xeon), summing to 6.7 min.", "Its runs, timed or not, include those on the perfect crystal, and any on an element, but not those behind its hull of competing phases."]}}